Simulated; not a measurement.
{"formula": "BaAgBiS3", "space_group": "P2_1/m", "property": "lattice thermal conductivity", "of": {"temperature_K": 600}, "method": {"name": "the phonons' Boltzmann equation with three-phonon, four-phonon and isotope scattering, and wave-like tunnelling between branches, on forces from r²SCAN+rVV10", "program": "The DFT code, phono3py 4.13 and FourPhonon 1.3, with our own scripts for the force constants", "known_error": "In our tests near 300 K, some in PBEsol, crystals that were too anharmonic for this method or had imaginary modes came out at 0.3 to 4 times the measured value."}, "notes": ["The crystal is taken as perfectly ordered, and any mixing of its elements on one kind of site, as in a solid solution, would usually lower the conductivity, and greatly if their masses differ widely.", "An element's sites are numbered in the order in which the structure lists them.", "Wavevectors q are in the reciprocal axes of the conventional cell.", "The vibrations are calculated without spin–orbit coupling, which can shift them with such heavy atoms.", "The remaining notes are on the crystal's structure and ground state.", "r²SCAN+rVV10 puts Cu's and Ag's filled d levels too high, so such a compound's gap is typically 0.6 to 1.1 eV too narrow, and can close.", "With spin–orbit coupling a gap in r²SCAN+rVV10 is usually too narrow, so it needn't be nearer the real one than the gap without."], "caution": "Some of these results are doubtful; see the notes after them.", "structure": {"cell": {"a": 8.448, "b": 4.158, "c": 9.164, "beta": 105.39}, "sites": [["Ag", "2e", 0.0899, 0.25, 0.0905], ["Ba", "2e", 0.2024, 0.25, 0.7476], ["Bi", "2e", 0.6761, 0.25, 0.6563], ["S", "2e", 0.103, 0.25, 0.3761], ["S", "2e", 0.554, 0.25, 0.3436], ["S", "2e", 0.7582, 0.25, 0.9818]], "relaxed_in": "r²SCAN+rVV10", "starting_structure": "a calculated one from the Alexandria database"}, "values": {"conductivity_W_per_m_K": null}, "ground_state": {"method": "r²SCAN+rVV10", "program": "dft", "energy_above_hull_meV_per_atom": 22, "magnetic_order": "none"}, "notes_on_the_results": {"notes": ["The conductivity isn't settled, since in displacements as large as thermal motion's at 600 K the cubic forces are 31.9% of the harmonic ones, and we trust force constants of the lattice at rest only up to 30%. The fitted force constants give no imaginary phonon.", "Its phonons' widths are on average 18.8% of their frequencies, counting none as over 100%, where we trust this perturbation theory only up to 8%. The solution itself came to 0.62 W/(m K), as a mean over directions. That and the figures below may be far off, and count as no values. In our tests, crystals that were too anharmonic mostly came out at 0.4 to 0.9 times their measured conductivities, but CuI at 4 times. The force constants were fitted to the forces in 118 randomly displaced supercells, with Born charges found by perturbation theory with r²SCAN.", "By direction, the solution came to 0.50 W/(m K) along a, 0.79 along b and 0.55 along c, and its principal values are 0.50, 0.56 and 0.79. The lowest lies 13° from a.", "The heat capacity is 1.58 MJ/(m³ K). In displacements as large as classical thermal motion's, the cubic forces are 32% of the harmonic ones. The strongest bonds set that figure, which says little of a loosely held atom. Over all the modes, most of which carry little heat, the phonons' widths are on average 18.8% of their frequencies. Four-phonon collisions make 24% of the scattering of those that carry the heat.", "Half of the heat is carried by phonons below 26 cm⁻¹, and nine tenths below 101, in a spectrum that reaches 270. Half is carried by free paths of over 13 nm, in modes that hold 0.32% of the heat capacity. Half is carried by phonons that are faster than 1.8 km/s, and half by those that live longer than 5.7 ps. These medians follow whichever modes still carry the heat, so more scattering can raise them.", "By frequency, in steps of 20 cm⁻¹ from zero, the shares of the heat are 32, 37, 12, 6, 3, 4, 1 and 1%, with 4% above 160. By branch, counted from the lowest at each wavevector, the first 6 carry 25, 21, 23, 3, 2 and 2%, and the other 30 together 23%.", "These are the 8 modes with the largest shares of the heat on this mesh of 735 wavevectors, each with its number of equivalent wavevectors, its frequency, speed and lifetime, and their joint share: branch 3 at q = (0, 1/15, 0), ×2, 22 cm⁻¹, 4.0 km/s, 14 ps, 4.2%; branch 3 at q = (1/7, 0, −1/7), ×2, 24 cm⁻¹, 3.5 km/s, 15 ps, 3.6%; branch 1 at q = (0, 1/15, 0), ×2, 11 cm⁻¹, 2.0 km/s, 46 ps, 3.4%; branch 3 at q = (0, 1/15, 1/7), ×4, 29 cm⁻¹, 3.6 km/s, 7.9 ps, 3.3%; branch 1 at q = (1/7, 0, 0), ×2, 12 cm⁻¹, 2.0 km/s, 40 ps, 3.2%; branch 2 at q = (1/7, 1/15, 0), ×4, 16 cm⁻¹, 2.0 km/s, 24 ps, 3.0%; branch 2 at q = (0, 0, 1/7), ×2, 11 cm⁻¹, 1.9 km/s, 40 ps, 2.6%; branch 1 at q = (0, 0, 1/7), ×2, 9 cm⁻¹, 1.8 km/s, 44 ps, 2.6%. The modes nearest Γ also stand for the longer waves that the mesh misses, so their shares, and those of the lowest frequencies, depend on the mesh. The four-phonon rates are sampled at random, so the lifetime and share of a mode that is scattered mostly that way can be far off.", "It would be 21% higher without four-phonon scattering, the same with one isotope of each element, and the same by relaxation times, which treat every collision as resisting the flow. Tunnelling between modes gives 44% of it, or 0.28 W/(m K), which is left out of the shares of the heat above. Our own correction for the longest sound waves, which phono3py's mesh samples poorly, gives 10% of the conductivity. In grains of 100 nm, whose walls scatter every phonon, it is 0.55 W/(m K), or 89% as much. That includes 0.28 W/(m K) of tunnelling, which was calculated again with the walls' scattering added to the modes' widths. Of the heat in those grains, tunnelling aside, half is carried below 30 cm⁻¹ and nine tenths below 110, and the lowest three branches carry 63%. With tunnelling, the conductivity within such a grain is 0.45 W/(m K) along a, 0.71 along b and 0.48 along c. Tunnelling isn't calculated again for the mean values without four-phonon scattering and with one isotope of each element, but is held at 0.28 W/(m K).", "By the fitted force constants, the lowest optical mode at Γ is 38 cm⁻¹, with 53% of its kinetic energy on Bi and 36% on Ba; and the lowest mode of the waves that double the cell, at q = (1/2, 0, 1/2), is 17 cm⁻¹, with 47% of its kinetic energy on Ag, 33% on Bi and 15% on S (10% on S3). Under 40 cm⁻¹ the fit can be off by tens of cm⁻¹, and can hide a weak instability. A mode can be low because its atoms are heavy, so these shares needn't show which atom is held most loosely.", "At 600 K its phonons are strongly damped. Heat then also shifts their frequencies, which is left out, and can change the value by a third or more.", "A separate calculation of its harmonic spectrum, by frozen waves, found no imaginary mode at its own wavevectors."]}, "run_times": {"this_property": ["Drawing of randomly displaced supercells: 2 s on 4 vCPUs (AMD EPYC).", "r²SCAN+rVV10 single point, 122 runs: from 7 s (48 atoms, 4 k-points) to 32 s (60 atoms, 18 k-points) on 16 vCPUs, summing to 27 min.", "r²SCAN DFPT permittivity and Born charges with their ground state (12 atoms, 72 k-points, further k-points of its own for the field's response): 42 s on 16 vCPUs (AMD EPYC).", "phono3py and FourPhonon, phonon Boltzmann transport with three-phonon scattering and randomly sampled four-phonon processes, after a fit of force constants to given forces (12 atoms, 735 three-phonon q-points): 4.9 min on 16 vCPUs (AMD EPYC).", "Together these used 8.8 vCPU-hours."]}}